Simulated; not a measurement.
{"formula": "PaH2Cl2", "space_group": "R-3m", "property": "relaxed structure and formation energy", "method": {"name": "r²SCAN+rVV10", "program": "dft", "known_error": "On compounds of Pa to Cm in our tests, with or without rVV10, it missed over 50 measured formation enthalpies by 0.07 to 0.08 eV per atom and 147 volumes by 2.2% on average. Its competing phases and elements may have used any of our builds. Put on one zero, their energies agreed within 0.13 meV per atom in nine of ten, but about one magnetic run in fifty ended in another state."}, "notes": ["A learned potential took the relaxation's first steps, and DFT finished it. No distortion of lower symmetry was looked for, except any that an order of spins or orbitals brings, so the crystal may be unstable against one.", "The values with spin–orbit coupling rest on a further run, with no atom moved and the spins started along c. All the others leave it out. With Pa to Cm we haven't tested the coupling's effect on the formation energy against measurement, and it can differ much between functionals and between programs.", "The hull is built from a list of measured and predicted phases of these elements, in the same method. Most of those were relaxed by a learned potential and then loosely by DFT, which in a few left the potential's cell as it was.", "In our tests the cohesive energies of Th to Cm missed by up to 1 eV per atom.", "The states at the Fermi level are averaged over about 0.1 eV.", "The formation energy leaves out zero-point energy, which matters with so much hydrogen.", "The formation energy is relative to tetragonal Pa, H₂ molecules and Cl₂ molecules.", "Our list of phases has no other structure of this formula, so none was compared.", "Few compounds of Pa have been made, so a missing competing phase is likelier than usual.", "A partly filled 5f shell has several states in r²SCAN, and a calculation can end in one that is up to 0.1 eV per atom above the lowest, with another gap and another ranking of the magnetic orders. In our tests, r²SCAN's volumes for metals with moments on uranium, plutonium or americium ran from 6% too small to 15% too large.", "Protactinium has no stable isotope, so this crystal is radioactive.", "Without a U, r²SCAN+rVV10 can turn an insulating oxide or halide with moments into a metal.", "r²SCAN+rVV10 can give a metal moments that are too large, or that the real one lacks, and can choose the wrong order."], "caution": "Some of these results are doubtful; see the notes after them.", "values": {"formation_energy_eV_per_atom": -1.369, "energy_above_hull_meV_per_atom": 0, "cohesive_energy_eV_per_atom": 4.2, "band_gap_eV": 0.0, "states_at_fermi_level_per_eV_per_atom": 0.1, "unenhanced_sommerfeld_coefficient_mJ_per_K2_per_mol_of_atoms": 0.23, "density_g_per_cm3": 6.13, "volume_Å3_per_atom": 16.48, "magnetic_order": "ferromagnetic", "kind_of_order_is_decided_in_this_method": false, "net_moment_μB_per_formula_unit": 1.0, "formation_energy_with_spin_orbit_eV_per_atom": -1.368, "band_gap_with_spin_orbit_eV": 0.0, "states_at_fermi_level_with_spin_orbit_per_eV_per_atom": 0.13, "dimensions_of_bonding": 2, "is_polar": false, "nearest_neighbours_Å": {"Pa–H": 2.17, "H–Cl": 2.46}, "neighbours": {"Pa": "6 H at 2.17 Å and 6 Cl at 2.93 Å [distorted PaH₆Cl₆ icosahedron]", "H": "3 Pa at 2.17 Å", "Cl": "1 H at 2.46 Å and 3 Pa at 2.93 Å"}, "shortest_distances_of_other_pairs_Å": {"Pa–Pa": 3.69}, "lowest_mixture_of_other_formulas": [{"formula": "PaCl4", "space_group": "I4_1/amd", "share_of_atoms": 0.5, "formation_energy_eV_per_atom": -2.295, "structure_is_from": "the Materials Project"}, {"formula": "Pa4H15", "space_group": "I-43d", "share_of_atoms": 0.475, "formation_energy_eV_per_atom": -0.409, "structure_is_by_analogy": true}, {"formula": "H2", "space_group": "I4/mmm", "share_of_atoms": 0.025, "formation_energy_eV_per_atom": -0.004, "structure_is_from": "the Materials Project"}], "energy_above_that_mixture_meV_per_atom": -28}, "structure": {"cell": {"a": 3.686, "c": 21.009}, "sites": [["Pa", "3a", 0, 0, 0], ["H", "6c", 0, 0, 0.3545], ["Cl", "6c", 0, 0, 0.2373]], "relaxed_in": "r²SCAN+rVV10", "before_relaxation": {"source": "a calculated one from the Alexandria database", "space_group": "R-3m", "cell": {"a": 3.703, "c": 22.416}, "sites": [["Pa", "3a", 0, 0, 0], ["H", "6c", 0, 0, 0.3535], ["Cl", "6c", 0, 0, 0.2437]]}}, "notes_on_the_results": {"notes": ["Through its 6 H and 6 Cl, Pa shares faces with 6 Pa.", "The strongest bonds, judged by their lengths, form layers, and the shortest contact between those is Cl–Cl at 3.65 Å.", "The moments on protactinium are the spins alone, without the orbital moment, which opposes the spin and is usually as large or larger. The real moments on protactinium, and their order, may be quite different, and in many such metals they vanish.", "The magnetic order is undecided, since the lowest states are too close to rank with confidence.", "It has no gap, as the valence and conduction bands overlap, by at least 0.23 eV. DFT can miss strong correlation in the 5f bands of protactinium, so the real states at the Fermi level may be quite different.", "With spin–orbit coupling it has no gap, as the valence and conduction bands, of both spins together, overlap by at least 0.19 eV. Without it there is none, as they overlap by at least 0.23 eV. The two overlaps come from different k-points, so a change in them needn't all be the coupling's."]}, "run_times": {"relaxation_and_ground_state": ["The learned potential PET-MAD, first guess at the structure, which DFT may not use (5 atoms): 13 s on 4 vCPUs (Intel Xeon).", "r²SCAN+rVV10 single point, 4 runs: from 5 s (5 atoms, 256 k-points, light settings) to 7 s (10 atoms, 128 k-points, spin-polarised, light settings) on 4 vCPUs (AMD EPYC), summing to 24 s.", "r²SCAN+rVV10 single point, 5 runs (spin-polarised, light settings): from 6 s (10 atoms, 128 k-points) to 9 s (20 atoms, 64 k-points) on 16 vCPUs (AMD EPYC), summing to 38 s.", "r²SCAN+rVV10 relaxation, 4 runs (spin-polarised): from 9 s (10 atoms, 675 k-points, 2 steps) to 14 s (5 atoms, 1,350 k-points, 4 steps) on 16 vCPUs (AMD EPYC), summing to 44 s.", "r²SCAN+rVV10 single point with band energies, 3 runs (5 atoms, 1,350 k-points, spin-polarised): from 11 s (bands at 300 k-points) to 16 s (bands at 1,030 k-points) on 16 vCPUs (AMD EPYC), summing to 39 s.", "r²SCAN+rVV10 single point with density of states (5 atoms, 256 k-points, 2,048-point k-mesh for the density of states, spin-polarised): 9 s on 16 vCPUs (AMD EPYC).", "r²SCAN+rVV10+SOC single point with density of states (5 atoms, 256 k-points, 2,048-point k-mesh for the density of states): 10 s on 16 vCPUs (AMD EPYC).", "r²SCAN+rVV10+SOC single point with band energies (5 atoms, 256 k-points, bands at 11 k-points): 16 s on 4 vCPUs (AMD EPYC).", "Together these used 41 vCPU-minutes."]}}